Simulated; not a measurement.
{"subject": "Diffusion of one Re adatom on Nb(110)", "series": ["Adatoms on Nb(110), in which the adatom changes", "Re adatoms on metals' bcc (110) faces, in which the substrate's metal changes"], "substrate": "The cell has Nb₆₄ and one adatom, in 11.41 × 11.41 Å at 109°, and is 22.5 Å high. It was cut from the bcc crystal (a = 3.294 Å in r²SCAN+rVV10), with close-packed rows along x, and its lowest 32 atoms are held. The clean slab was relaxed in each semilocal method, also from one random shake, which found nothing lower by over 0.02 eV. No other reconstruction was tried, whatever the real face does.", "method": {"r²SCAN+rVV10": "Plane-wave PAW in the DFT code, with a cutoff of 450 eV (the middle of a smooth one), 3 × 3 k-points centred on Γ, Gaussian smearing of 0.15 eV extrapolated to zero, and a dipole correction. Sites and saddles were run without spin, unless a test of each found a lower magnetic state. Each site and saddle is converged to 0.03 eV/Å on DFT's own forces, and each saddle's DFT curvature along its path is negative or nearly zero, unless a doubt says otherwise. Forces had an SCF tolerance of 1e-6 eV an atom, which is looser than the default. Each energy had the default, and the program's search for lower electronic states.", "PBEsol": "Converged in the same way at its own lattice constant (-0.7%), with a cutoff of 420 eV. Its points began at r²SCAN+rVV10's, and it had no search of its own for other sites or paths.", "RPBE": "Converged in the same way at its own lattice constant (+1.1%), with a cutoff of 420 eV. Its points began at r²SCAN+rVV10's, and it had no search of its own for other sites or paths.", "search": "The learned potential PET-MAD-S v1.6.0 and then PET-OMAD-S v1.0.0, corrected to this case's 11 r²SCAN+rVV10 points, proposed the structures. From 6 unlike places it found 1 site and traced 2 paths between sites, and 1 exchange with one surface atom, of which DFT followed the lowest if it came within about 0.6 eV of the hops. Every energy here is DFT's, but which sites a saddle joins, and the stability of each point in other directions, rest on that corrected potential. An exchange that DFT didn't follow can still end far below the adatom's lowest site.", "left_out": "The energies have no zero-point or thermal part, and no spin–orbit coupling. The cell is neutral, and the surface has no defects but those named."}, "known_errors": ["Against 87 measured barriers on flat faces, mostly of metals, r²SCAN+rVV10's median error is 26% (0.08 eV), more often too high than too low, which misses our mark of 20%. Between cases that share an adatom or a substrate and differ by over 0.1 eV, it has the right order in 169 of 186 pairs, with a mean error of 47% of the mean difference. The measurements have errors too, and those of different laboratories sometimes differ severalfold. On the 67 that all three have, the median errors are 25% in r²SCAN+rVV10, 26% in PBEsol and 19% in RPBE.", "Against 26 measured adsorption energies of metal atoms, nearly all on metals, r²SCAN+rVV10's median error is 26% (0.53 eV; always guessing the measured median gives 15%), and it binds too strongly in 21. That misses our mark of 10%.", "A harder search from other starts, begun on another potential, was made for 24 random cases of this sort. It changed none of 31 barriers by over 0.03 eV, and 2 more had a value in only one of the searches. Rearranged structures are only met by chance, and it met one over 0.1 eV below the usual search's lowest in 1 of those cases. In one its lowest site was 1.6 eV (20%) higher.", "In 15 random cases on flat metals, two more layers with a finer k-mesh and more vacuum changed barriers by a mean of 0.01 eV (2% of their mean size) and at most 0.03 eV, and adsorption energies by a mean of 0.04 eV (1% or less of their mean size) and at most 0.14 eV. In 1 case the larger cell gave no barrier. In one more the two cells' lowest sites were unlike structures, 2.8 eV apart.", "In 11 random cases on flat metals, a wider cell changed barriers by a mean of 0.01 eV (3% of their mean size) and at most 0.07 eV, and adsorption energies by a mean of 0.04 eV (1% of their mean size) and at most 0.11 eV. In one more the two cells' lowest sites were unlike structures, 1.1 eV apart."], "meanings": "An adsorption energy is from the clean slab and the free atom, and is negative where the atom binds. A barrier for hopping is the highest saddle on the lowest route that was found from the adatom's lowest site to a copy of it, less that site's energy. A structure counts as rearranged, and not as a site, if an atom of the slab has left its place, or if the adatom lies over 2 Å below where it would touch the slab from above (by covalent radii).", "energies_eV": {"barrier for hopping, in the easiest direction": {"r²SCAN+rVV10": 0.618, "PBEsol": 0.638, "RPBE": 0.59}, "adsorption energy": {"r²SCAN+rVV10": -6.308, "PBEsol": -6.995, "RPBE": -5.685}}, "agreement_between_methods": ["The barrier for hopping spans 0.048 eV among these 3 methods, or 8% of their mean size.", "The adsorption energy spans 1.310 eV among these 3 methods, or 21% of their mean size.", "They agree on the sign of each energy that more than one of them gives."], "rates_per_second": {"about": "At 25, 100, 250 and 400 °C, for crossing one copy of that saddle from the site that its barrier counts from, by transition-state theory with no tunnelling or recrossing. Every method takes r²SCAN+rVV10's prefactors, which treat the adatom alone, on a held slab, as a quantum harmonic oscillator. The prefactors haven't been checked against measurements, and an error of 0.1 eV in a barrier changes a rate 49-fold at 25 °C and 5.6-fold at 400 °C.", "hopping, in the easiest direction": {"prefactor": "1.3e12, 1.3e12, 1.3e12, 1.3e12 (from vibrations of 1.3, 3.3 and 5.2 THz at the site, and 3.2 and 5.3 THz across the saddle)", "r²SCAN+rVV10": "4.8e1, 6.0e3, 1.5e6, 3.1e7", "PBEsol": "2.2e1, 3.2e3, 9.5e5, 2.2e7", "RPBE": "1.4e2, 1.4e4, 2.8e6, 5.1e7", "fastest_over_slowest": "6.5, 4.4, 2.9, 2.3"}}, "routes_in_r²SCAN+rVV10": {"barrier for hopping, in the easiest direction": "Routes of this height span the whole plane. On the corrected potential one of them has 1 move, of 2.9 Å, and advances by (2.9, 0.0) Å."}, "sites_and_saddles_in_r²SCAN+rVV10": {"lowest site": {"place": "a long bridge (the lattice's own site)", "nearest_neighbours_A": "2 Nb at 2.40, 2 Nb at 2.79", "height_over_the_clean_slab's_outermost_atom_A": 1.62, "most_displaced_atom_of_the_slab": "Nb, by 0.15 Å", "adatom's_Bader_charge_e": -0.95, "adatom's_Hirshfeld_moment_muB": 0.0, "change_in_the_work_function_eV": -0.22, "atoms_around_the_adatom_A": "Re 0.00 0.00 0.00; Nb -0.97 -1.37 -1.71; Nb 0.97 1.37 -1.71; Nb 1.93 -1.36 -1.48; Nb -1.93 1.36 -1.48; Nb 0.00 0.00 -3.95"}, "saddle of the hop": {"energy_over_the_lowest_site_eV": 0.618, "place": "a short bridge", "nearest_neighbours_A": "2 Nb at 2.36", "height_over_the_clean_slab's_outermost_atom_A": 1.72, "most_displaced_atom_of_the_slab": "Nb, by 0.22 Å", "adatom's_Bader_charge_e": -0.9, "adatom's_Hirshfeld_moment_muB": 0.0, "change_in_the_work_function_eV": -0.21, "adatom's_rough_share_of_the_motion_along_the_path": 0.9, "atoms_around_the_adatom_A": "Re 0.00 0.00 0.00; Nb 1.55 -0.07 -1.77; Nb -1.56 0.07 -1.77; Nb 0.42 2.52 -1.59; Nb -0.42 -2.53 -1.59; Nb 2.48 -2.79 -1.69; Nb -2.49 2.79 -1.69"}}, "clean_surface": {"work_function_eV": {"r²SCAN+rVV10": 4.67, "PBEsol": 4.6, "RPBE": 4.35}, "top_layer's_d_band_centre_from_the_Fermi_level_eV": {"r²SCAN+rVV10": {"Nb": 0.98}}}, "free_atom": {"moment_muB": {"r²SCAN+rVV10": 5.0, "PBEsol": 5.0, "RPBE": 5.0}}, "run_times": ["r²SCAN+rVV10 relaxation of a bulk metal in the DFT code (1 atoms): 10 s on 8 vCPUs (AMD EPYC).", "r²SCAN+rVV10 relaxation of a clean slab (64 atoms): 424 s on 16 vCPUs (AMD EPYC).", "search for sites and paths on the learned potential PET-MAD-S v1.6.0 (65 atoms): 234 s on 8 vCPUs (Intel Xeon).", "r²SCAN+rVV10 single points that steer the search in the DFT code, 2 runs (65 atoms): 19 to 24 s each on one H100.", "search for sites and paths on the learned potential PET-OMAD-S v1.0.0, corrected to the DFT points so far, 2 runs (65 atoms): 132 to 174 s each on 8 vCPUs (AMD EPYC, Intel Xeon).", "r²SCAN+rVV10 points that settle a minimum, and its search for lower states, in the DFT code (65 atoms): 49 s on one H100.", "r²SCAN+rVV10 points that settle a saddle, and its search for lower states, in the DFT code (65 atoms): 51 s on one H100.", "r²SCAN+rVV10 single point of a clean slab, with the search for lower states, in the DFT code (64 atoms): 1,320 s on 16 vCPUs (Intel Xeon).", "r²SCAN+rVV10 states of a free atom in the DFT code (1 atoms): 34 s on 8 vCPUs (AMD EPYC).", "r²SCAN+rVV10 single points for the adatom's vibrations in the DFT code, 2 runs (65 atoms): 26 s each on one H100.", "PBEsol relaxation of a bulk metal in the DFT code (1 atoms): 8 s on 8 vCPUs (AMD EPYC).", "PBEsol relaxation of a clean slab, 2 runs (64 atoms): 22 to 318 s each on 16 vCPUs (AMD EPYC).", "PBEsol single point of a clean slab, with the search for lower states, in the DFT code (64 atoms): 333 s on 16 vCPUs (AMD EPYC).", "PBEsol states of a free atom in the DFT code (1 atoms): 11 s on 8 vCPUs (AMD EPYC).", "PBEsol points that settle a minimum, and its search for lower states, in the DFT code (65 atoms): 28 s on one H100.", "PBEsol points that settle a saddle, and its search for lower states, in the DFT code (65 atoms): 31 s on one H100.", "RPBE relaxation of a bulk metal in the DFT code (1 atoms): 8 s on 8 vCPUs (AMD EPYC).", "RPBE relaxation of a clean slab, 2 runs (64 atoms): 37 to 348 s each on 16 vCPUs (AMD EPYC).", "RPBE single point of a clean slab, with the search for lower states, in the DFT code (64 atoms): 356 s on 16 vCPUs (AMD EPYC).", "RPBE states of a free atom in the DFT code (1 atoms): 10 s on 8 vCPUs (AMD EPYC).", "RPBE points that settle a minimum, and its search for lower states, in the DFT code (65 atoms): 28 s on one H100.", "RPBE points that settle a saddle, and its search for lower states, in the DFT code (65 atoms): 41 s on one H100."]}